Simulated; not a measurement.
{"formula": "LaSbOTe2", "space_group": "P4/nmm", "property": "Mössbauer parameters", "of": {"nucleus": "121Sb"}, "method": {"name": "r²SCAN+rVV10", "program": "dft", "known_error": "In our tests its isomer shifts missed 16 measured ones by 0.5 mm/s on average, and its quadrupole couplings missed 83 measured ones of various elements, three of them Sb's, by 10% in the median."}, "notes": ["The parameters are for atoms at rest. Velocities are for the γ ray of 37.13 keV. The coupling is eQVzz, for the ground level's tabulated quadrupole moment Q of −543 mb (Stone, IAEA, INDC(NDS)-0833, 2021).", "The isomer shift is against InSb, from the density at the nucleus by a straight line that is fitted to the measured shifts of 16 sites. In our tests that line put InSb itself at +0.47 mm/s, and not at zero. How well it ranks similar crystals hasn't been tested.", "Spin–orbit coupling is left out, which can move the gradients at and beside Sb and Te. In our tests it moved some heavy elements' by next to nothing, and Bi's in Bi₂Se₃ by over half."], "caution": "The crystal's structure or ground state is in some doubt; see the notes after the results.", "structure": {"origin_choice": 2, "cell": {"a": 4.238, "c": 15.546}, "sites": [["La", "2c", 0.25, 0.25, 0.0748], ["Sb", "2c", 0.25, 0.25, 0.6348], ["O", "2a", 0.75, 0.25, 0], ["Te", "2c", 0.25, 0.25, 0.3985], ["Te", "2c", 0.25, 0.25, 0.8124]], "relaxed_in": "r²SCAN+rVV10", "starting_structure": "a calculated one from the Alexandria database"}, "values": {"sites": {"Sb": {"isomer_shift_mm_per_s": -4.91, "quadrupole_coupling_mm_per_s": 2.45, "Vzz_1e21_V_per_m2": -5.6, "asymmetry": 0, "Vzz_axis": "along c (towards a neighbouring Te)"}}}, "ground_state": {"method": "r²SCAN+rVV10", "program": "dft", "energy_above_hull_meV_per_atom": 43, "magnetic_order": "none"}, "notes_on_the_results": {"notes": ["By Löwdin's projections, Sb's valence shell holds 1.85 s and 2.79 p electrons, of which the p orbital along the axis of Vzz holds 0.93 electrons, and the two across it 0.93 each on average. These counts move charge from anions to cations, so they compare only between sites with like neighbours, and to about 0.03 electron. In our tests an imbalance of under 0.2 electron followed the gradient poorly. In a few test crystals an s electron was worth about −19 mm/s of shift, and a p electron +1.", "The remaining notes are on the crystal's structure and ground state.", "The ground state's bands, in r²SCAN+rVV10, touch or overlap only slightly, and that functional can close a real gap."]}, "run_times": {"this_property": ["r²SCAN+rVV10 single point with electric field gradients, 2 runs (10 atoms): 14 s (676 k-points) and 18 s (1,452 k-points) on 16 vCPUs (AMD EPYC).", "r²SCAN+rVV10 single point (10 atoms, 324 k-points): 37 s on 4 vCPUs (AMD EPYC).", "Together these used 11 vCPU-minutes."]}}